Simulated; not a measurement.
{"formula": "BaAg6Cl12", "space_group": "R-3", "property": "band gap", "method": {"name": "HSE06, without phonons or spin–orbit coupling", "program": "dft", "known_error": "In our tests HSE06 closed several narrow gaps, of up to 0.3 eV, and an optical one of 0.75 eV. A zero can also be false where the real crystal has a lower symmetry."}, "notes": ["The calculation keeps the crystal's symmetry, so it could miss a gap that needs orbitals or charges to order, or atoms to pair."], "caution": "The crystal's structure or ground state is in some doubt; see the notes after the results.", "values": {"band_gap_eV": 0.0}, "structure": {"cell": {"a": 14.157, "c": 7.771}, "sites": [["Ag", "18f", 0.0199, 0.5079, 0.2482], ["Ba", "3a", 0, 0, 0], ["Cl", "18f", 0.0199, 0.7912, 0.8898], ["Cl", "18f", 0.0313, 0.8364, 0.3483]], "relaxed_in": "r²SCAN+rVV10", "starting_structure": "a calculated one from the Alexandria database"}, "ground_state": {"method": "r²SCAN+rVV10", "program": "dft", "energy_above_hull_meV_per_atom": 27, "band_gap_eV": 0.0, "magnetic_order": "none"}, "notes_on_the_results": {"notes": ["The remaining notes are on the crystal's structure and ground state.", "By the formula's charges, there are holes on its Ag or its anions, which r²SCAN+rVV10 may spread too far. So the real crystal may have moments or a gap, as most other salts with such holes do in our calculations."]}, "run_times": {"this_property": ["HSE06 single point with band energies (19 atoms, 32 k-points, bands at 3 k-points): 90 s on 16 vCPUs (Intel Xeon).", "HSE06 single point (19 atoms, 32 k-points): 32 s on 16 vCPUs (Intel Xeon).", "Together these used 33 vCPU-minutes."]}}